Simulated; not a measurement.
{"formula": "NbRhGe", "space_group": "F-43m", "property": "Bader charges", "method": {"name": "r²SCAN, with Bader's analysis of the density", "program": "our DFT code", "known_error": "In our tests on over 100 crystals, our DFT code's and VASP's mean charges of an element differed by 0.01 e in the median, and by about 0.3 e at most, in perchlorates, where our DFT code's match a calculation with all the electrons."}, "notes": ["A Bader charge is not an oxidation state: in a salt it's usually smaller, and in an alloy it also counts how the atoms share the space.", "Our own script averages the atoms' charges, and gives any maximum of the density on a bond between two like atoms of a non-metal or metalloid to those atoms.", "The remaining notes are on the crystal's structure and ground state.", "In an intermetallic compound, boride, carbide or silicide of a transition metal, the gap in r²SCAN can be too wide as well as too narrow."], "caution": "The crystal's structure or ground state is in some doubt; see the notes after the results.", "values": {"mean_charges_e": {"Nb": 1.41, "Rh": -1.19, "Ge": -0.22}, "mean_basin_volumes_Å3": {"Nb": 14.5, "Rh": 19.6, "Ge": 18.2}}, "structure": {"cell": {"a": 5.94}, "sites": [["Nb", "4a", 0, 0, 0], ["Rh", "4c", 0.25, 0.25, 0.25], ["Ge", "4b", 0.5, 0.5, 0.5]], "relaxed_in": "r²SCAN", "starting_structure": "a guess, made by putting other elements into a known structure and scaling its cell"}, "ground_state": {"method": "r²SCAN", "program": "our DFT code", "energy_above_hull_meV_per_atom": 7, "magnetic_order": "none"}, "notes_on_the_results": {"notes": ["The remaining notes are on the crystal's structure and ground state.", "The crystal lies 7 meV per atom above another structure of this formula, one from the Materials Project in space group Pnma."]}, "run_times": {"this_property": ["Our DFT code, r²SCAN single point with Bader charges (3 atoms, 9×9×9 k-mesh): 7 s on 4 vCPUs (AMD EPYC)."]}}